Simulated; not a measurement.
{"formula": "Hf2ZrN2", "space_group": "R-3m", "property": "relaxed structure and formation energy", "method": {"name": "r²SCAN", "program": "dft", "known_error": "On compounds other than oxides and halides in our tests, it missed measured formation enthalpies by 0.06 eV per atom and volumes by 1.6% on average. Its competing phases and elements may have used any of our builds. Put on one zero, their energies agreed within 0.13 meV per atom in nine of ten, but about one magnetic run in fifty ended in another state."}, "notes": ["A learned potential took the relaxation's first steps, and DFT finished it. No distortion of lower symmetry was looked for, except any that an order of spins or orbitals brings, so the crystal may be unstable against one.", "The values with spin–orbit coupling rest on a further run, with no atom moved. All the others leave it out.", "The hull is built from a list of measured and predicted phases of these elements, in the same method. Most of those were relaxed by a learned potential and then loosely by DFT, which in a few left the potential's cell as it was.", "In our tests the cohesive energies of 22 transition metals missed by 0.4 eV per atom on average, and a compound carries its elements' errors in proportion.", "The states at the Fermi level are averaged over about 0.1 eV.", "The formation energy is relative to hcp Hf, ω-Zr (lower in r²SCAN than its usual form) and N₂ molecules.", "Our list of phases has no other structure of this formula, so none was compared."], "values": {"formation_energy_eV_per_atom": -1.615, "energy_above_hull_meV_per_atom": 0, "cohesive_energy_eV_per_atom": 7.21, "band_gap_eV": 0.0, "states_at_fermi_level_per_eV_per_atom": 0.27, "unenhanced_sommerfeld_coefficient_mJ_per_K2_per_mol_of_atoms": 0.64, "density_g_per_cm3": 11.24, "volume_Å3_per_atom": 14.07, "magnetic_order": "none", "formation_energy_with_spin_orbit_eV_per_atom": -1.616, "band_gap_with_spin_orbit_eV": 0.0, "states_at_fermi_level_with_spin_orbit_per_eV_per_atom": 0.27, "dimensions_of_bonding": 3, "is_polar": false, "nearest_neighbours_Å": {"Hf–N": 2.27, "Zr–N": 2.29}, "neighbours": {"Hf": "3 N at 2.27 Å, 9 Hf (3 at 3.15 and 6 at 3.23 Å) and 3 Zr at 3.22 Å", "Zr": "6 N at 2.29 Å, 6 Hf at 3.22 Å and 6 Zr at 3.23 Å [ZrN₆ octahedron]", "N": "3 Hf at 2.27 Å and 3 Zr at 2.29 Å"}, "lowest_mixture_of_other_formulas": [{"formula": "Hf3N2", "space_group": "R-3m", "share_of_atoms": 0.6, "formation_energy_eV_per_atom": -1.608, "structure_is_from": "the Materials Project"}, {"formula": "Zr2N", "space_group": "P4_2/mnm", "share_of_atoms": 0.24, "formation_energy_eV_per_atom": -1.38, "structure_is_from": "the Materials Project"}, {"formula": "HfZrN2", "space_group": "P6_3/mmc", "share_of_atoms": 0.16, "formation_energy_eV_per_atom": -1.97, "structure_is_from": "Alexandria"}], "energy_above_that_mixture_meV_per_atom": -3}, "structure": {"cell": {"a": 3.23, "c": 23.367}, "sites": [["Hf", "6c", 0, 0, 0.221], ["Zr", "3a", 0, 0, 0], ["N", "6c", 0, 0, 0.3903]], "relaxed_in": "r²SCAN", "before_relaxation": {"source": "a calculated one, made by putting other elements into a structure from the Materials Project or the Crystallography Open Database and relaxing it with the learned potential PET-OMat", "space_group": "R-3m", "cell": {"a": 3.248, "c": 23.328}, "sites": [["Hf", "6c", 0, 0, 0.2226], ["Zr", "3a", 0, 0, 0], ["N", "6c", 0, 0, 0.3912]]}}, "notes_on_the_results": {"notes": ["Through its 3 N, Hf shares edges with 3 Zr, and corners with 6 Hf (Hf–N–Hf 91°) and 3 Zr. Through its 6 N, Zr shares edges with 6 Hf and 6 Zr, and corners with 6 Hf.", "No lower state came from starting with parallel spins.", "Its electrons could fill whole bands, but these overlap the next by at least 1.04 eV."]}, "run_times": {"relaxation_and_ground_state": ["r²SCAN single point, 5 runs (5 atoms): from 5 s (578 k-points, light settings) to 9 s (1,350 k-points) on 4 vCPUs (AMD EPYC), summing to 35 s.", "r²SCAN relaxation (5 atoms, 675 k-points, 5 steps): 9 s on 4 vCPUs (AMD EPYC).", "r²SCAN single point with band energies (5 atoms, 722 k-points, bands at 319 k-points): 11 s on 4 vCPUs (AMD EPYC).", "r²SCAN single point with density of states (5 atoms, 432 k-points, 3,456-point k-mesh for the density of states): 7 s on 4 vCPUs (AMD EPYC).", "r²SCAN+SOC single point with density of states (5 atoms, 432 k-points, 3,456-point k-mesh for the density of states): 11 s on 16 vCPUs (AMD EPYC).", "Together these used 7.1 vCPU-minutes."]}}